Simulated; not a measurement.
{"property": "binding energies and charge levels of a defect pair", "host": "rutile TiO₂", "formula": "TiO2", "space_group": "P4_2/mnm", "defect": "Mg on a site of Ti next to an interstitial H", "symbol": "Mg_Ti–H_i", "method": "The defects' values and the gaps are calculated by DFT, and not measured. The main ones are the hybrid HSE06's, with r²SCAN's beside them where those were obtained. The program is the DFT code, a plane-wave PAW code, at 420 eV, with one mean-value k-point in each supercell. In every functional the cell is held at r²SCAN's lattice, and the host's sites and the distances between them are r²SCAN's. At each charge r²SCAN relaxed many starts in the small cell (sites, bonds made or broken, spins and random moves), and the best of those in the main cell. HSE06 then relaxed the best few at the charges that might be stable, with further starts where a carrier might settle on one atom. Charged cells have Kumagai and Oba's correction (Phys. Rev. B 89, 195205), by our own code, with the static permittivity. Band edges are the perfect crystal's in the same functional, a hybrid's from a coarse mesh plus r²SCAN's change to a fine one, and they aren't shifted to the measured gap. As a check of the size, r²SCAN's lowest structures were relaxed again in the large cell. There is no spin–orbit coupling, dispersion term or vibrational energy. Each run's spin is collinear and fixed. Open shells with no net spin were tried only on dangling bonds in a covalent crystal, or where some moments had turned over by themselves. Holes on separate anions were mostly tried only with parallel spins, so their net spin is undecided.", "known_error": "Against 60 measured levels of pairs, most of them in Si and none a deep one in an oxide, this method's HSE06 missed by 0.09 eV on average and by at most 0.42, so close levels or spins may be in the wrong order, and 14 of the 60 came out metastable or at or beyond a band's edge. Against 18 measured binding energies HSE06 missed by 0.21 eV on average and by at most 0.74, nearly always binding too strongly. Other functionals' values weren't checked against measurements. Levels in wide-gap oxides and nitrides are probably less sure, since they move with the share of exact exchange. The large cell moved about 95% of r²SCAN's levels and bindings by 0.09 eV or less, though it tends to move a layered host's further. Searching 61 defects again, with three times the random moves, found a lower state in HSE06 for 5 of them, by 0.2 to 0.5 eV, and at 7 of 183 stable charges.", "definitions": "The two parts are nearest neighbours of their kinds of site, and an interstitial lies beside its partner or on an atom beside it. A binding energy is the separate parts' energy less the pair's, so it's positive where they attract. At a fixed charge the parts share it in the cheapest way that their counted states allow, which may leave a hole (h⁺) or an electron (e⁻) to the crystal. At a given Fermi level each has its own stable charge, and electrons come and go at that level. A neutral defect is the lowest of its neutral state and its charged ones with their carriers given to the crystal, at the band's edge or self-trapped. Each charge has the lowest sites, shape and spin that were found for it, so a level may join states on unlike sites. Levels are thermodynamic. Stable charges, structures and unlabelled values are HSE06's. A level at or just beyond an edge is of a localised state, and may lie inside the real gap, above all where HSE06's is too narrow. Another functional's values are for the same charges, from its own valence band, and may lie outside its own gap. They're left out where no such state was obtained in it, or its lowest isn't counted. A state isn't counted if a carrier has over 30% of its weight spread on the far half of the atoms, so shallow, hydrogen-like levels are missing, and such a donor or acceptor shows as charged across the gap. Nor is one in which the host breaks down at an extreme charge, by joining its anions with more holes than the parts bring or by further atoms leaving their sites, though most that have a milder charge's shape do count, as do most pairs with v_O at +2. Such states weren't searched in full. A state's energy is its cell's less the perfect cell's, with its electrons exchanged at the valence band's top and no reservoir for its atoms. Its nearest atoms are in Å from its middle. An atom's moment is the spin in its share of the cell, which can be a neighbour's dangling bond's. A small v is a vacancy.", "notes_with_values_in_HSE06_unless_they_name_another_method": ["Some of these results are doubtful; see the notes after them."], "band_gap_eV": {"HSE06": 3.38, "r2SCAN": 2.22}, "binding_energies": {"at_fixed_charge": [{"reaction": "Mg_Ti(0) + H_i(+1) + h⁺ → Mg_Ti–H_i(+2)", "binding_eV": {"HSE06": 0.41}}, {"reaction": "Mg_Ti(0) + H_i(+1) → Mg_Ti–H_i(+1)", "binding_eV": {"HSE06": 0.3}}, {"reaction": "Mg_Ti(-2) + H_i(+1) → Mg_Ti–H_i(-1)", "binding_eV": {"HSE06": 0.09, "r2SCAN": 0.1, "r2SCAN_in_the_large_cell": 0.12}}], "by_fermi_level_in_HSE06": [{"fermi_level": "the host's own trapped hole's", "reaction": "Mg_Ti(0) + H_i(+1) → Mg_Ti–H_i(+2) + e⁻", "doubt": "Undecided, since in HSE06 it would move by -1.2 eV with the rearranged states that aren't counted.", "binding_eV": {"HSE06": 0.41}}, {"fermi_level": "mid-gap", "reaction": "Mg_Ti(-2) + H_i(+1) → Mg_Ti–H_i(-1)", "binding_eV": {"HSE06": 0.09}}, {"fermi_level": "the host's own trapped electron's", "reaction": "Mg_Ti(-2) + H_i(0) → Mg_Ti–H_i(-1) + e⁻", "binding_eV": {"HSE06": -0.03}}], "between_neutral_defects_in_HSE06": {"binding_eV": {"HSE06": 2.74}, "with_their_carriers_in_the_crystal": []}}, "stable_charges_in_HSE06": [2, 1, -1], "charge_transition_levels": [{"transition": "(+2/+1)", "above_valence_band_eV": {"HSE06": 0.3}, "below_conduction_band_in_HSE06_eV": 3.08}, {"transition": "(+1/-1)", "above_valence_band_eV": {"HSE06": 0.5, "r2SCAN": -0.31, "r2SCAN_in_the_large_cell": -0.25}, "below_conduction_band_in_HSE06_eV": 2.88}], "levels_of_metastable_charges_between": [{"transition": "(+1/0)", "above_valence_band_eV": {"HSE06": 0.72}, "below_conduction_band_in_HSE06_eV": 2.66}, {"transition": "(0/-1)", "above_valence_band_eV": {"HSE06": 0.28}, "below_conduction_band_in_HSE06_eV": 3.1}], "parts_alone": {"Mg_Ti": {"stable_charges_in_HSE06": [0, -2], "charge_transition_levels": [{"transition": "(0/-2)", "above_valence_band_eV": {"HSE06": 0.4}, "below_conduction_band_in_HSE06_eV": 2.99}], "levels_of_metastable_charges_between": [{"transition": "(0/-1)", "above_valence_band_eV": {"HSE06": 0.5}, "below_conduction_band_in_HSE06_eV": 2.88}, {"transition": "(-1/-2)", "above_valence_band_eV": {"HSE06": 0.29}, "below_conduction_band_in_HSE06_eV": 3.09}]}, "H_i": {"stable_charges_in_HSE06": [1, 0], "charge_transition_levels": [{"transition": "(+1/0)", "above_valence_band_eV": {"HSE06": 3.16}, "below_conduction_band_in_HSE06_eV": 0.22}]}}, "states": [{"method": "HSE06", "charge": 2, "stable_for_fermi_levels_eV": [0.0, 0.3], "net_spin_μB": 1, "structure": "One Mg lies on a 6-fold site of Ti, with 5 O at 1.96 to 2.05 Å and 1 H at 2.37 Å. One H lies between the sites, with 1 O at 0.97 Å. Those two atoms are 2.37 Å apart. Of the host's other atoms, these have drawn together: O–O from 2.78 to 1.44 Å. Its largest moments, in μB, are 0.87 on O.", "energy_eV": {"HSE06": 561.642}, "of_which_Kumagai_Oba_correction_eV": -0.126, "nearest_atoms": ["Mg 0.95 -0.12 -0.70", "H -0.95 0.12 0.70", "O -0.21 0.75 0.73", "O 1.81 -1.01 0.82", "O 1.69 -0.88 -2.40", "O 2.29 1.37 -0.83", "O -0.57 -1.49 -0.81", "O -2.80 -0.93 0.67", "O -0.53 -1.50 2.16", "O -2.33 1.31 -0.79", "Ti -1.44 2.43 0.70", "O -2.35 1.37 2.16", "Ti 0.98 -0.11 2.24", "Ti -1.42 -2.51 0.63", "O -0.02 1.59 -2.92"], "next_state_found": {"method": "HSE06", "higher_by_eV": {"HSE06": 0.67}, "net_spin_μB": 3, "structure": "One H lies between the sites, with 1 O at 0.97 Å. One Mg lies on a 6-fold site of Ti, with 6 O at 2.02 to 2.11 Å and 1 H at 2.41 Å. Those two atoms are 2.41 Å apart. Its largest moments, in μB, are 0.89 on O, 0.88 on O and 0.87 on O."}}, {"method": "HSE06", "charge": 1, "stable_for_fermi_levels_eV": [0.3, 0.5], "net_spin_μB": 0, "structure": "One Mg lies on a 6-fold site of Ti, with 5 O at 1.96 to 2.06 Å and 1 H at 2.39 Å. One H lies between the sites, with 1 O at 0.97 Å. Those two atoms are 2.39 Å apart. Of the host's other atoms, these have drawn together: O–O from 2.78 to 1.44 Å.", "energy_eV": {"HSE06": 561.946}, "of_which_Kumagai_Oba_correction_eV": -0.019, "nearest_atoms": ["Mg 0.95 -0.13 -0.71", "H -0.95 0.13 0.71", "O -0.22 0.76 0.74", "O 1.78 -1.00 0.84", "O 1.68 -0.89 -2.38", "O 2.26 1.40 -0.79", "O -0.61 -1.47 -0.79", "O -2.84 -0.92 0.70", "O -0.56 -1.48 2.18", "O -2.36 1.33 -0.76", "Ti -1.49 2.45 0.72", "O -2.37 1.38 2.18", "Ti 0.97 -0.10 2.25", "Ti -1.46 -2.48 0.66", "O -0.05 1.57 -2.86"], "next_state_found": {"method": "HSE06", "higher_by_eV": {"HSE06": 0.1}, "net_spin_μB": 0, "structure": "One H lies between the sites, with 1 O at 0.97 Å. One Mg lies on a 6-fold site of Ti, with 6 O at 2.02 to 2.19 Å and 1 H at 2.54 Å. Those two atoms are 2.54 Å apart. Of the host's other atoms, these have drawn together: O–O from 2.78 to 1.44 Å. Of the host's other atoms, these have drawn apart: O–Ti from 1.95 to 2.98 Å."}}, {"method": "HSE06", "charge": 0, "stable_for_fermi_levels_eV": null, "net_spin_μB": 1, "structure": "One H lies between the sites, with 1 O at 0.97 Å. One Mg lies on a 6-fold site of Ti, with 6 O at 2.02 to 2.09 Å and 1 H at 2.42 Å. Those two atoms are 2.42 Å apart. Its largest moments, in μB, are 0.89 on O.", "energy_eV": {"HSE06": 562.666}, "of_which_Kumagai_Oba_correction_eV": 0}, {"method": "HSE06", "charge": -1, "stable_for_fermi_levels_eV": [0.5, 3.38], "net_spin_μB": 0, "structure": "One H lies between the sites, with 1 O at 0.97 Å. One Mg lies on a 6-fold site of Ti, with 6 O at 2.04 to 2.08 Å and 1 H at 2.41 Å. Those two atoms are 2.41 Å apart.", "energy_eV": {"HSE06": 562.947}, "of_which_Kumagai_Oba_correction_eV": 0.043, "nearest_atoms": ["H -0.10 -0.92 0.78", "Mg 0.10 0.92 -0.78", "O -0.73 -0.18 0.78", "O 1.01 1.83 -2.36", "O -1.38 2.33 -0.77", "O 1.01 1.83 0.81", "O 1.55 -0.55 -0.76", "O -0.84 -0.04 -2.35", "O 0.93 -2.76 0.71", "O 1.51 -0.50 2.19", "O -1.35 -2.32 2.20", "Ti -2.42 -1.43 0.70", "O -1.34 -2.30 -0.77", "Ti 0.13 1.04 2.25", "Ti 2.52 -1.37 0.68"], "next_state_found": {"method": "HSE06", "higher_by_eV": {"HSE06": 0.11}, "net_spin_μB": 0, "structure": "One Mg lies on a 6-fold site of Ti, with 6 O at 1.99 to 2.09 Å and 1 H at 2.27 Å. One H lies between the sites, with 1 O at 0.97 Å. Those two atoms are 2.27 Å apart."}}], "search": {"charges_tried": [-3, -2, -1, 0, 1, 2], "r2SCAN_relaxations_in_the_small_cell": 369, "r2SCAN_relaxations_in_the_main_cell": 23, "HSE06_relaxations": 28}, "host_crystal": {"lattice": "relaxed in r²SCAN", "primitive_cell_Å": ["0.0000 0.0000 2.9535", "4.5969 0.0000 0.0000", "0.0000 4.5969 0.0000"], "atoms_Å": ["Ti 0.0000 0.0000 0.0000", "Ti 2.2985 2.2985 1.4767", "O 1.4004 1.4004 0.0000", "O 3.1965 3.1965 0.0000", "O 0.8980 3.6989 1.4767", "O 3.6989 0.8980 1.4767"], "static_permittivity_in_r2SCAN_xx_yy_zz": ["taken as 300, since a polar vibration is very soft", "taken as 300, since a polar vibration is very soft", "taken as 300, since a polar vibration is very soft"], "supercells": {"small": {"atoms": 78, "nearest_image_Å": 9.7}, "main": {"atoms": 144, "nearest_image_Å": 12.8, "matrix": [[3, 0, 2], [-3, 2, 0], [-3, 0, 2]], "k_point": [0.23, -0.23, 0.25]}, "large": {"atoms": 324, "nearest_image_Å": 16.4}}}, "notes_on_the_results": {"notes_with_values_in_HSE06_unless_they_name_another_method": ["This host has a very soft polar vibration, so its defects' energies depend more than most on the cell and the lattice.", "Mg_Ti–H_i(+2) has more bonds between the host's anions than at -1, so its further holes may be held by the rearranged host as much as by the defect.", "Mg_Ti–H_i(+1) has more bonds between the host's anions than at -1, so its further holes may be held by the rearranged host as much as by the defect.", "As the cell gives it, Mg_Ti would also take the charge -3 within 0.3 eV of the conduction band. That isn't counted, as those electrons may be the host's own, and so may those of any level as near to that band.", "Mg_Ti(+2) has a state in which atoms of the host have joined or left their sites to take the further holes, which isn't counted. It would lie under the less positive charges for a Fermi level below 0.59 eV.", "In HSE06 the host traps a hole by itself, 0.20 eV from the band's edge, so a further one that a defect holds no more than 0.05 eV deeper isn't counted.", "In HSE06 the host traps an electron by itself, 0.10 eV from the band's edge, so a further one that a defect holds no more than 0.05 eV deeper isn't counted."]}, "run_times": ["search of many r²SCAN relaxations, four at a time, in the small cell, 10 runs (78 to 79 atoms): 544 to 1,691 s each on 16 vCPUs (AMD EPYC, Intel Xeon).", "r²SCAN relaxation, in the main cell, 24 runs: 44 to 314 s each on 8 vCPUs (AMD EPYC, Intel Xeon).", "HSE06 band edges, in the primitive cell (6 atoms): 9 s on 32 vCPUs (AMD EPYC).", "r²SCAN band edges, in the primitive cell, 2 runs (6 atoms): 6 to 11 s each on 32 vCPUs (AMD EPYC).", "HSE06 relaxation, in the main cell, 29 runs: 6 to 21 s each on one H100.", "r²SCAN relaxation, in the large cell: 66 s on 32 vCPUs (AMD EPYC).", "r²SCAN relaxation, in the large cell, 2 runs: 8 s each on one H100."]}